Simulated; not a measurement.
{"formula": "Cu3Mg(OH)6Cl2", "space_group": "P-3m1", "property": "relaxed structure and ground state", "method": {"name": "optB88-vdW", "program": "VASP 6.6.1", "in_general": "The crystal is relaxed with density functional theory in VASP, a plane-wave PAW code, using optB88-vdW, a nonlocal van der Waals functional, with spin. DFT starts from a learned potential's guess (PET-MAD or PET-OMat) where that lies near the starting structure, and from the starting structure too where the guess goes far. A few collinear magnetic orders are tried wherever a moment survives, and the relaxation keeps the starting symmetry unless such an order lowers it. All this is at 0 K, for perfectly ordered crystals, without zero-point energy, spin–orbit coupling or a Hubbard U. VASP gives the energies, forces and stresses, and our own optimiser moves the atoms and the cell, with the stress corrected for the finite cutoff."}, "caution": "Some of these results are doubtful; see the notes after them.", "structure": {"cell": {"a": 6.267, "c": 5.755}, "sites": [["Cu", "3e", 0.5, 0, 0], ["Mg", "1a", 0, 0, 0], ["O", "6i", 0.1745, 0.8255, 0.1593], ["H", "6i", 0.2003, 0.7997, 0.3235], ["Cl", "2d", "1/3", "2/3", 0.6214]], "relaxed_in": "optB88-vdW", "starting_structure": "a measured one from the Crystallography Open Database", "before_relaxation": {"space_group": "P-3m1", "cell": {"a": 6.273, "c": 5.747}, "sites": [["Cu", "3e", 0.5, 0, 0], ["Mg", "1a", 0, 0, 0], ["O", "6i", 0.1759, 0.8241, 0.1558], ["H", "6i", 0.203, 0.797, 0.283], ["Cl", "2d", "1/3", "2/3", 0.6364]]}}, "values": {"volume_Å3_per_atom": 10.87, "density_g_per_cm3": 3.29, "formation_energy_eV_per_atom": -1.162, "band_gap_eV": 0.4, "least_direct_gap_eV": 0.88, "magnetic_order": "ferromagnetic", "net_spin_moment_μB_per_formula_unit": 3.0, "largest_atomic_spin_moment_μB": 0.63}, "measured": ["Measured at 293 K: a = 6.273 Å and c = 5.747 Å (Malcherek and Schlüter, Acta Crystallographica B, 2007; COD 2102738). The relaxed volume is 0.1% smaller. In the measured cell, the relaxed fractional coordinates put every atom but H within 0.09 Å of its measured place, and every H within 0.24 Å. A measured place of H is often rough, above all where it was found with X-rays, which hardly see H and put it too near the atom that it is bonded to."], "notes_on_the_results": {"notes": ["Relaxed Cu₃Mg(OH)₆Cl₂: space group P-3m1, 18 atoms in the primitive cell, 10.87 Å³ per atom, 3.29 g/cm³", "Neighbours: Cu has 4 O at 1.99 Å and 2 Cl at 2.83 Å [CuO₄Cl₂ octahedron, uneven bonds, angles 83 to 97°]. Mg has 6 O at 2.10 Å [MgO₆ octahedron, angles 78 to 102°]. O has 1 H at 0.99 Å, 2 Cu at 1.99 Å and 1 Mg at 2.10 Å. H has 1 O at 0.99 Å, and faces 1 Cl at 2.24 Å (O–H···Cl 156°). Cl has 3 H at 2.24 Å on other atoms and 3 Cu at 2.83 Å. The shortest Cu–Cu distance is 3.13 Å and Cu–Mg 3.13 Å.", "The strongest bonds, judged by their lengths, form layers, and the shortest contact between those is H–Cl at 2.24 Å. Between atoms other than H it is O–Cl at 3.17 Å.", "DFT ends in this structure both from the starting structure and from a learned potential's guess.", "Formation energy: −1.162 eV per atom, from fcc Cu (space group Fm-3m), hcp Mg (space group P6_3/mmc), O₂ molecules, H₂ molecules and Cl₂ molecules.", "Magnetism: undecided, since the lowest states are too close to rank with confidence. One has opposed spins and no net moment, and the results here are for another, which is ferromagnetic, with a net moment of 3.00 μB per formula unit (μ₀M = 0.179 T). The moments within atomic spheres, whose radii are about 0.4 of each atom's shortest bond and so grow with it, are Cu 0.63, O 0.08 μB.", "No state is clearly lower than this one, of those found from eight collinear starts. On the structure relaxed from parallel spins, rougher runs with fewer k-points give the states these energies in meV per Cu, by the share of Cu–Cu pairs that are opposed: 1/3 at 3.13 Å, 2/3 at 5.43 Å and none at 5.76 Å, −2.1; 2/3 at 3.13 Å, 1/3 at 5.43 Å and none at 5.76 Å, −1.1; 2/3 at 3.13 Å, 1/3 at 5.43 Å and all at 5.76 Å, −0.4; parallel, 0. With each relaxed and with the full k-points, the best other state lies 2.4 meV per Cu lower. That is within these runs' error, and here parallel spins are shown. The gap depends on the order: in optB88-vdW and on the same k-points, the other state, with opposed spins and no net moment, has a gap that is 0.27 eV wider. The list leaves out further states, from 0.0 up.", "Band gap (optB88-vdW): 0.40 eV, from the top of the valence bands at Γ in the majority spin to the bottom of the conduction bands at M in the other. The least direct gap within one spin is 0.88 eV, at M."]}, "run_times": {"this_calculation": ["VASP, optB88-vdW single point, 12 runs: from 23 s (18 atoms, 48 k-points, light settings) to 3.0 min (36 atoms, 24 k-points, spin-polarised, light settings) on 32 vCPUs, summing to 19 min.", "The learned potential PET-OMat, finite-difference Hessian to precondition DFT's relaxation, 6 runs: from 10 s (18 atoms) to 16 s (36 atoms) on 4 vCPUs (AMD EPYC), summing to 67 s.", "VASP, optB88-vdW relaxation, 6 runs (spin-polarised): from 3.4 min (18 atoms, 150 k-points, 3 steps) to 21 min (36 atoms, 72 k-points, 3 steps) on 32 vCPUs, summing to 50 min.", "VASP, optB88-vdW single point with band energies (18 atoms, 144 k-points, bands at 166 k-points, spin-polarised): 4.5 min on 32 vCPUs (Intel Xeon).", "Together these used 39 vCPU-hours."]}}